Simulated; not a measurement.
{"formula": "Na2TiGeO5", "space_group": "P4/nmm", "property": "band gap under pressure", "method": {"name": "r²SCAN, from cells of slightly less and more volume with the shape and atoms relaxed, at 0 K", "program": "dft", "known_error": "In our tests of r²SCAN on nine mostly stiff crystals without moments, the gap's dE/d ln V was on average 1.0 eV from the measured one and its dE/dP 7 meV per GPa, though a soft crystal's error per GPa can be many times that."}, "notes": ["The remaining notes are on the crystal's structure and ground state.", "In a wide-gap oxide of Ti, V, Nb, Ta, Mo or W, the gap in r²SCAN is typically 0 to 15% below the measured edge of absorption, by our tests."], "structure": {"origin_choice": 2, "cell": {"a": 6.643, "c": 5.139}, "sites": [["Na", "4d", 0, 0, 0], ["Ti", "2c", 0.25, 0.25, 0.4272], ["Ge", "2b", 0.75, 0.25, 0.5], ["O", "2c", 0.25, 0.25, 0.7591], ["O", "8i", 0.25, 0.534, 0.3047]], "relaxed_in": "r²SCAN", "starting_structure": "a measured one from the Crystallography Open Database"}, "values": {"gap_slope_with_pressure_meV_per_GPa": 25.5, "gap_slope_with_log_volume_eV": -2.31, "least_direct_gap_slope_with_log_volume_eV": -2.31, "hydrostatic_bulk_modulus_GPa": 90.6}, "ground_state": {"method": "r²SCAN", "program": "dft", "energy_above_hull_meV_per_atom": 0, "band_gap_eV": 3.86, "magnetic_order": "none"}, "notes_on_the_results": {"notes": ["With 2% less and more volume (steps of 0.02 in ln V), and the shape and atoms relaxed, the pressure changes by +1.90 and −1.73 GPa, which is a bulk modulus of 90.6 GPa. Each 1% of volume changes a by 0.22% and c by 0.56%.", "The r²SCAN gap changes by +46 meV when squeezed and by −46 meV when stretched, so dE/d ln V is −2.31 eV and dE/dP is 25.5 meV per GPa.", "The least direct gap changes by +46 meV when squeezed and by −46 meV when stretched, so its dE/d ln V is −2.31 eV and its dE/dP is 25.4 meV per GPa."]}, "run_times": {"this_property": ["r²SCAN relaxation in a fixed cell, 5 runs (18 atoms, 160 k-points): from 9 s (1 step) to 14 s (4 steps) on 16 vCPUs (AMD EPYC), summing to 60 s.", "r²SCAN single point with band energies, 3 runs (18 atoms, 48 k-points, bands at 32 k-points): 11 to 12 s each on 4 vCPUs (AMD EPYC), summing to 35 s.", "Together these used 18 vCPU-minutes."]}}